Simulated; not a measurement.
{"formula": "TeO2", "space_group": "P2_12_12_1", "property": "electronic permittivity and Born charges", "method": {"name": "HSE06 perturbation theory, with the ions held, on the structure from r²SCAN", "program": "dft", "known_error": "In our tests of HSE06 on 19 crystals without moments, the electronic permittivity was typically 2% from the measured one, and at worst 35% too low."}, "notes": ["The indices and the reflectance, at normal incidence, hold well below the gap and above the vibrations, and the polarisability is by Clausius and Mossotti's relation. A single permittivity is a mean over directions, and the single index and the reflectance follow from the mean electronic permittivity. The principal indices are listed lowest first, and the birefringence is their spread.", "Tensors have x along a and y in the plane of a and b, and a Born tensor is that of the atom at its site's listed position, with a row for each direction of the field. An element's sites are numbered in the structure's order.", "The structure's stability wasn't tested in HSE06.", "The values leave out spin–orbit coupling.", "The remaining notes are on the crystal's structure and ground state.", "The gap in r²SCAN is typically 20 to 30% too narrow, by our tests.", "With spin–orbit coupling a gap in r²SCAN is usually too narrow, so it needn't be nearer the real one than the gap without."], "values": {"electronic_permittivity": 4.33, "refractive_index": 2.08, "principal_refractive_indices": [2.042, 2.052, 2.149], "birefringence": 0.107, "reflectance_below_the_gap": 0.123, "electronic_polarisability_Å3_per_formula_unit": 5.97, "electronic_permittivity_tensor": [[4.21, 0, 0], [0, 4.17, 0], [0, 0, 4.62]], "born_charges_e": [{"site": "Te", "mean": 4.51, "tensor": [[4.29, 1.12, 0.71], [1.09, 4.32, 0.54], [0.19, 1.58, 4.91]]}, {"site": "O1", "mean": -2.23, "tensor": [[-1.33, 0.22, -0.17], [0.75, -2.43, 1.36], [-0.64, 1.49, -2.94]]}, {"site": "O2", "mean": -2.27, "tensor": [[-2.96, -0.98, -0.78], [-0.23, -1.88, -0.51], [-1.01, -1.59, -1.97]]}]}, "measured": ["Measured on TeO2 (alpha, tetragonal paratellurite, P41212): electronic permittivity 5.38 (single crystal, along c, 300 K, FT-IR reflectance).", "Measured on TeO2 (phase not stated): refractive index 2.26 (single crystal, at 630 nm, anomalous Bragg diffraction geometry).", "Measured on TeO2 (phase not stated): refractive index 2.26 (at 633 nm, circularly polarised light).", "Measured on TeO2 (P41212): refractive index 2.35.", "Measured on TeO2 (tellurite, Pbca): size of the birefringence 0.35 (single crystal, at 671 nm)."], "structure": {"cell": {"a": 4.433, "b": 4.884, "c": 8.785}, "sites": [["Te", "4a", 0.1186, 0.0322, 0.3975], ["O", "4a", 0.1709, 0.2465, 0.2246], ["O", "4a", 0.2253, 0.3572, 0.5397]], "relaxed_in": "r²SCAN", "starting_structure": "a measured one from the Crystallography Open Database"}, "ground_state": {"method": "r²SCAN", "program": "dft", "energy_above_hull_meV_per_atom": 0, "magnetic_order": "none"}, "notes_on_the_results": {"notes": ["The field's k-mesh was a little too coarse. So the response is corrected by two thirds of the change that r²SCAN shows from that mesh to a converged one, since HSE06's electronic permittivity changed by about that share in our tests. Uncorrected, its mean is 4.29."]}, "run_times": {"this_property": ["HSE06 single point (12 atoms, 18 k-points): 30 s on 16 vCPUs (Intel Xeon).", "HSE06 DFPT permittivity and Born charges with their ground state (12 atoms, 18 k-points): 10 min on 16 vCPUs (Intel Xeon).", "r²SCAN DFPT permittivity and Born charges with their ground state (12 atoms, 18 k-points): 67 s on 4 vCPUs (AMD EPYC).", "r²SCAN DFPT permittivity and Born charges with their ground state (12 atoms, 48 k-points, 192-point k-mesh for the field's response in a reduced basis): 48 s on 16 vCPUs (AMD EPYC).", "Together these used 3.2 vCPU-hours."]}}